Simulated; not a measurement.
{"step": "Cu(Me-amd)* → Cu* + Me-amd*", "covered_by": "CH3CH(CH2)CH3*, 4 in the cell, or 2.7 a nm²", "abbreviations": {"CH3CH(CH2)CH3": "isobutyl, C4H9", "Me-amd": "N,N'-dimethylacetamidinate, C4H9N2"}, "face": "θ-CuAl₂(001)", "about": "Part of a network of reactions for the thermal atomic layer deposition of CuAl2 on itself. The slab was cut from the crystal at rev-vdW-DF2's lattice (a = 6.044, c = 4.870 Å), and is 7.1 Å thick, with its lowest 55% of atoms held and Al outermost. In rev-vdW-DF2 it had the lowest surface energy of 29 endings of 9 low-index faces that aren't polar, each in its smallest cell, at chemical potentials midway between those of the film's equilibria with its two neighbouring solids. In rev-vdW-DF2's tests of this slab with Cl, CO and an adatom, a finer k-mesh than the energies' moved an energy of adsorption by up to 0.07 eV (5.8%), a wider cell (where the site was the same) by 0.02 eV (1.8%), and more held layers by 0.10 eV (8.0%), where the percentages are of those energies' mean size. The film is taken to be this form of the crystal, though it may grow in another, or be amorphous.", "method": "Plane-wave PAW DFT in our DFT code. rev-vdW-DF2 made the structures and vibrations, from starts that learned potentials proposed, and r²SCAN+rVV10, optB88-vdW and RPBE are single points on those structures. optB88-vdW is close kin to rev-vdW-DF2, so their agreement shows little. RPBE has no dispersion, so it binds large fragments too weakly, to the slab and to each other. A star marks what is adsorbed. Energies are electronic, with no zero-point energy unless they say so. PET-MAD ran with D3 dispersion. The slab is Al64Cu24, with its lowest 48 atoms held, in a cell of 1.46 nm² by 27.5 Å, with a dipole correction. Its k-mesh is 3×3 for structures and 3×3 for energies, which are extrapolated from a Gaussian smearing of 0.2 eV. Each energy had a search for lower electronic states. rev-vdW-DF2's also tested for a magnet, and the other methods have spin only where it found one. In a bond or a structure the slab's atoms are marked (s) and the layer's (l), and z is from the slab's highest atom under the layer alone. Atoms count as bonded within 1.22 times the sum of their covalent radii plus 0.1 Å, and hollows of different stacking aren't told apart. Wavenumbers are with the slab held still, so by the reduced mass the stretch of a bond to one of its atoms is too low, by up to about half where that atom is much the lighter. The layer is held still too, so the stretch of a heavy atom's bond to one of its light atoms can be several times too low. The layer's copies are spectators, and whatever the equation names is added to them. Every structure has that same count, which stay whole on the slab but are arranged anew, and its energy is taken against the layer alone, as its own search arranged it, which needn't be the lowest way. What is added can squeeze the spectators into the rest of a small cell, which can cost more than on a wide face at this coverage. Only a metal atom that is added, bare or in a complex, may bond to spectators, and not if one of its ligands is their like. Any other bond to one counts as another species, and so as another step. Whether such a layer would form, or last at a process's temperature, isn't tested here. Each reactant and product is at its lowest found, in a cell of its own with the whole layer. But Cu(Me-amd)* was sought by landing the free molecule, so a lower form may lie behind a barrier. A path may pass through such a form, and the values still count from the given one.", "the_layer_alone_in_rev-vdW-DF2": {"copies_by_their_bonds": {"C to 1 Al": 4}}, "search": "The learned potential PET-MAD began 32 scans, tried tops in 64 further arrangements of the spectators, and refined the lowest. A further search put DFT's top on the clean face among the spectators. DFT tried only the lowest few paths, and a lower one may exist. Moves between sites, of the spectators too, are taken to be faster than the step.", "known_errors": ["Against 15 barriers of small molecules on Ru, Rh, Ir and NiAl, derived from measurements (three are those of functionals that match molecular beams, one of them RPBE), the mean absolute error was 0.41 eV (46% of the mean size) in rev-vdW-DF2, 0.50 (55%) in r²SCAN+rVV10, 0.35 (39%) in optB88-vdW and 0.16 (18%) in RPBE. On average rev-vdW-DF2 put the 7 from the gas 0.56 eV (77%) too low, the 5 splittings on the surface 0.29 eV (31%) too low and the 3 recombinations 0.28 eV (22%) too high. In rev-vdW-DF2, 29 differences between them of over 0.2 eV (0.87 on average) were 58% off, and 86% had the right sign. So rev-vdW-DF2 missed our pass mark (0.2 eV and 25%, with differences under 50% off and 85% right in sign). RPBE met it. Trends between faces are barely tested. No measured case had a halogen, a precursor or a large ligand, or was on Mo or a silicide.", "In all 26 whole reactions that were checked against tabulated enthalpies (of metal halides, carbonyls and RuO₄), all four methods put the way from the gaseous precursor to the film too far uphill, by a mean 1.6 to 1.9 eV a molecule (47% to 57% of the mean size). Their spread doesn't show this error, and how it's shared among the steps is unknown.", "That check is of clean faces. Among spectators only two values were checked, water's binding among O on Ru and CO's barrier to burning among O on Rh (with 0.44 of a layer, against the measured 0.5), and the mean absolute error was 0.18 eV (20% of the mean size) in rev-vdW-DF2, 0.33 (37%) in r²SCAN+rVV10, 0.18 (21%) in optB88-vdW and 0.27 (30%) in RPBE. These are too few for a pass.", "A lower arrangement may exist. A fragment that is no step's reactant has seldom had such a start.", "Of 161 random states and tops on covered faces, a search twice as long from another seed found one lower by over 0.1 eV for 29 (18%), by 1.12 eV at most, and only a higher one for 25. It found one for 1 of the 2 that had none.", "In 14 random cases with no spin in the narrower cells, VASP's r²SCAN+rVV10 gave the saddles' heights over their two ends within 0.008 eV of this program's on average (1.0% of their mean size), and 0.04 eV at worst."], "outcome": "The top is a saddle that was converged on DFT's forces, with a negative curvature along its mode. DFT relaxations from its two sides gave the structures before and after it. Those could stop at 0.05 eV/Å, so either may be a shelf and no true minimum.", "top_above_the_reactants_eV": {"covered": {"rev-vdW-DF2": 0.07, "r²SCAN+rVV10": 0.13, "optB88-vdW": 0.08, "RPBE": 0.35, "range": "0.28 eV, 178% of their mean size (0.06 eV without RPBE)"}, "clean": {"rev-vdW-DF2": 0.27, "r²SCAN+rVV10": 0.35, "optB88-vdW": 0.21, "RPBE": 0.42}}, "top_above_the_free_molecule_eV": {"covered": {"rev-vdW-DF2": -4.34, "r²SCAN+rVV10": -4.92, "optB88-vdW": -4.52, "RPBE": -2.13, "range": "2.79 eV, 70% of their mean size (0.58 eV without RPBE)", "signs": "agree"}, "clean": {"rev-vdW-DF2": -4.16, "r²SCAN+rVV10": -4.48, "optB88-vdW": -4.27, "RPBE": -2.99}}, "rise_of_the_top_from_the_clean_face_eV": {"rev-vdW-DF2": -0.18, "r²SCAN+rVV10": -0.44, "optB88-vdW": -0.25, "RPBE": 0.86, "range": "1.30 eV, 301% of their mean size (0.26 eV without RPBE)", "signs": "differ, but only by RPBE's"}, "entrance": "PET-MAD pressed the molecule through the layer onto the slab and lifted it off in several ways, and DFT relaxed only the highest point of the lowest one or two, with the height of its centre held and springs that keep its bonds from stretching far, which can raise it. A point whose layer then moved by over 0.8 Å is passed over, so the easiest way in may be lower. It lay 6.7 Å from the slab, and at -0.58 eV against the free molecule in rev-vdW-DF2. So no clear barrier over the gas was seen, but the potential may hide one further in. The layer moved by up to 0.4 Å in that relaxation, so a point further in may lie higher.", "rates": {"about": "By transition-state theory, at kT/h over the highest in free energy of the top and the two sides, with no tunnelling, diffusion or count of equivalent paths. Where two fragments meet, a constant is per site, and is to be multiplied by both coverages. The adsorbate's atoms vibrate harmonically on a rigid slab, with imaginary modes and those under 50 cm⁻¹ raised to that, which understates the entropy of what is loosely bound. They leave out the layer's own vibrations and the entropy of its arrangements. The products apart have no energy here, so no rise to them is counted.", "°C": [200, 300, 400], "forward": {"rev-vdW-DF2_zero_point_change_to_the_top_eV": -0.01, "rev-vdW-DF2_prefactor_over_the_top_at_300_°C_per_s": "1.5e+12", "log10_rate_constant_per_s": {"rev-vdW-DF2": [11.5, 11.7, 11.7], "r²SCAN+rVV10": [10.9, 11.1, 11.3], "optB88-vdW": [11.4, 11.6, 11.7], "RPBE": [8.5, 9.1, 9.6], "range": [3.0, 2.6, 2.1], "range_without_RPBE": [0.6, 0.6, 0.4]}}, "from_the_gas": {"about": "Of an ideal gas that is trapped at every collision, and then either leaves or takes this step, on 15 sites a nm². It assumes a free way to where the path begins, which may be a ready hole in the layer, so the real chance may be orders of magnitude lower.", "collisions_per_site_and_s_at_10_Pa": [6600.0, 6000.0, 5600.0], "log10_chance_per_collision_if_the_way_in_is_free": {"rev-vdW-DF2": [0.0, 0.0, 0.0], "r²SCAN+rVV10": [0.0, 0.0, 0.0], "optB88-vdW": [0.0, 0.0, 0.0], "RPBE": [0.0, 0.0, 0.0], "range": [0.0, 0.0, 0.0], "range_without_RPBE": [0.0, 0.0, 0.0]}}}, "in_rev-vdW-DF2": {"apart": {"Cu(Me-amd)*": "Cu to 4 Al and 2 Cu; N to 1 Al"}, "along_the_path": {"before": {"eV_against_the_top_on_the_structures_mesh": -0.01, "parting_Cu1–N6_Å": 2.21, "bonded": "Cu to 4 Al and 2 Cu; N to 1 Al (×2)"}, "top": {"eV_against_the_top_on_the_structures_mesh": 0.0, "parting_Cu1–N6_Å": 2.4, "bonded": "Cu to 4 Al and 2 Cu; N to 1 Al (×2)"}, "after": {"eV_against_the_top_on_the_structures_mesh": -0.27, "parting_Cu1–N6_Å": 3.55, "bonded": "Cu to 6 Al and 2 Cu; N to 1 Al (×2)"}}, "at_the_top": {"bonds_to_the_slab_Å": {"Cu1–Al(s)": [2.34, 2.37, 2.42, 2.57], "Cu1–Cu(s)": [2.49, 2.63], "N6–Al(s)": [2.04], "N12–Al(s)": [1.94]}, "own_bonds_Å": {"C2–N6": 1.47, "N6–C7": 1.35, "C7–C8": 1.51, "C7–N12": 1.34, "N12–C13": 1.47}, "bader_charge_e": -1.9, "bader_charges_e": {"Cu1": -0.99, "C2": 0.3, "N6": -1.31, "C7": 0.99, "C8": 0.01, "N12": -1.37, "C13": 0.3}, "work_function_eV": {"the_layer_alone": 4.04, "with_it": 3.63}, "wavenumbers_cm-1": "87 102 119 134 136 155 175 192 218 225 227 264 281 323 367 420 520 564 613 816 952 1000 1013 1073 1082 1106 1120 1140 1337 1362 1364 1403 1414 1423 1430 1438 1445 1458 1486 2919 2931 2950 2977 2989 2997 3021 3033 3083", "to_the_nearest_spectators_Å": ["H15–H(l) 1.97", "C7–H(l) 2.34", "H5–H(l) 2.38"], "structure_Å": "Cu1 0.00 0.00 -0.20; C2 -0.05 1.73 2.22; H3 -0.75 2.19 1.51; H4 0.20 2.48 2.99; H5 -0.56 0.88 2.70; N6 1.14 1.31 1.46; C7 2.20 0.89 2.20; C8 2.03 0.76 3.69; H9 1.89 1.74 4.18; H10 2.89 0.27 4.16; H11 1.13 0.16 3.91; N12 3.38 0.64 1.63; C13 4.58 0.68 2.48; H14 5.47 0.67 1.83; H15 4.66 -0.17 3.16; H16 4.61 1.62 3.07; Al(s) -0.21 -0.01 -2.76; Cu(s) -1.10 2.06 -1.41; Cu(s) 1.91 -0.99 -1.46; Al(s) 0.06 -2.33 -0.31; Al(s) 1.37 1.99 -0.45; Al(s) -2.35 0.09 -0.45; Al(s) 3.76 0.19 -0.22; H(l) 5.05 -1.94 2.39; H(l) 2.87 3.09 2.67; H(l) -2.30 -0.63 2.08"}}, "doubts": ["Some of these results are doubtful; see the notes after them."], "notes_on_the_results": {"doubts": ["Cu(Me-amd)*, with the layer, moves an atom of the slab by about 1.24 Å, so it doesn't simply lie on the face as that was cut.", "In rev-vdW-DF2 1 of 5 starts of Cu(Me-amd)* on the clean face didn't stay as they were. The lowest of those became Cu* + Me-amd*, 0.28 eV below the given state, which may be short-lived.", "On a rigid slab the saddle has no imaginary mode, so its lowest one is left out of the rates.", "The top, with the layer, moves an atom of the slab by about 1.17 Å, so it doesn't simply lie on the face as that was cut."]}, "run_times": ["a search for a fragment's layers with the learned potential PET-MAD (218 atoms): 6,334 s on 16 vCPUs (AMD EPYC).", "anneals by molecular dynamics, and relaxations with a learned potential, and not DFT (140 atoms): 157 s on one shared H100.", "relaxations with a learned potential, and not DFT (140 atoms): 2 s on one shared H100.", "rev-vdW-DF2 relaxation of a slab in our DFT code, 5 runs (140 atoms): 161 to 439 s each on 16 vCPUs (AMD EPYC, Intel Xeon).", "rev-vdW-DF2 single point on a slab in our DFT code, with a search for lower electronic states, 3 runs (140 to 156 atoms): 132 to 380 s each on 16 vCPUs (AMD EPYC, Intel Xeon).", "a search for a fragment's poses with the learned potential PET-MAD (104 atoms): 930 s on 16 vCPUs (AMD EPYC).", "a search for a step's saddles with the learned potential PET-MAD, 3 runs (104 to 156 atoms): 848 to 1,355 s each on 16 vCPUs (AMD EPYC, Intel Xeon).", "a search for a fragment's poses among spectators with the learned potential PET-MAD (156 atoms): 3,327 s on 16 vCPUs (Intel Xeon).", "rev-vdW-DF2 search for a saddle and its ends in our DFT code, with the learned potential PET-MAD choosing the steps, 2 runs (156 atoms): 400 to 1,419 s each on 32 vCPUs (AMD EPYC, Intel Xeon).", "r²SCAN+rVV10 single point on a slab in our DFT code, with a search for lower electronic states, 2 runs (140 to 156 atoms): 247 to 292 s each on 16 vCPUs (AMD EPYC, Intel Xeon).", "optB88-vdW single point on a slab in our DFT code, with a search for lower electronic states, 2 runs (140 to 156 atoms): 72 to 236 s each on 16 vCPUs (AMD EPYC, Intel Xeon).", "RPBE single point on a slab in our DFT code, with a search for lower electronic states, 2 runs (140 to 156 atoms): 65 to 85 s each on 16 vCPUs (AMD EPYC, Intel Xeon).", "rev-vdW-DF2 force constants of an adsorbate by finite differences in our DFT code, 3 runs (156 atoms): 1,031 to 2,434 s each on 16 vCPUs (AMD EPYC, Intel Xeon)."]}